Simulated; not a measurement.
{"formula": "BaSn2", "space_group": "P-3m1", "property": "Seebeck coefficient against doping and temperature", "of": {"carriers": "holes"}, "method": {"name": "Boltzmann equation at a constant relaxation time, on HSE06's bands with spin–orbit coupling, as our own script fitted them to its levels and r²SCAN's", "program": "The DFT code and BoltzTraP2 26.3.1", "known_error": "In our tests on five undoped semimetals at 300 K, it had the wrong sign in two, and missed the measured coefficients by 8 to 79 μV/K, while it gave another, Fe₂VAl, a false gap of about 1 eV. In later tests with the DFT code on ScAs and WSi₂, whose bands overlap by over 1 eV, it had the right signs, and missed their small coefficients by up to 7 μV/K. In our tests on 16 doped crystals with gaps under 1 eV in r²SCAN, it missed 66 measured coefficients by 20 μV/K in the median, and nine in ten by under 70."}, "notes": ["BoltzTraP2 interpolated the bands from 600 k-points that symmetry leaves distinct, and misses further points near the edges by about 1 meV.", "Each mass is that of one parabolic band with as many holes and the same conductivity or Seebeck coefficient. Those are of the holes alone, and count the undoped crystal's own among them.", "The values without an axis are for grains of all orientations side by side.", "While one sign of carrier conducts, the coefficient depends on how the relaxation time changes with energy, and not on its length. The second set of values has scattering in proportion to the density of states, which in doped crystals missed measurements by more, nearly always falling short, and sometimes had the wrong sign. Among undoped semimetals it had the measured sign in CoSi, NbP, NbAs, TaAs and ScAs, but on r²SCAN's bands not in Fe₂VAl.", "Doping only moves the Fermi level in the static crystal's bands, which is crude at 10²¹ per cm³. Phonon drag and polarons are left out, and whether the crystal can be so doped or so heated isn't calculated."], "caution": "Some of these results are doubtful; see the notes after them.", "structure": {"cell": {"a": 4.705, "c": 5.623}, "sites": [["Ba", "1a", 0, 0, 0], ["Sn", "2d", "1/3", "2/3", 0.3972]], "relaxed_in": "r²SCAN", "starting_structure": "a measured one from the Crystallography Open Database"}, "values": {"net_doping_per_cm3": [1e+18, 1e+19, 1e+20, 1e+21], "seebeck_coefficient_microvolt_per_K": {"300 K": [69, 88, 43, null], "600 K": [31, 43, 70, null], "900 K": [0, 8, 57, null]}, "seebeck_coefficient_with_scattering_by_density_of_states_microvolt_per_K": {"300 K": [88, 87, 21, null], "600 K": [78, 78, 45, null], "900 K": [66, 65, 52, null]}, "seebeck_coefficient_by_axis_microvolt_per_K": {"a": {"300 K": [68, 88, 42, null], "600 K": [26, 39, 68, null], "900 K": [-7, 0, 52, null]}, "c": {"300 K": [78, 89, 47, null], "600 K": [57, 66, 82, null], "900 K": [40, 47, 87, null]}}, "conductivity_over_relaxation_time_1e18_per_ohm_m_s": {"300 K": [6.4, 7.5, 24, null], "600 K": [13, 14, 23, null], "900 K": [21, 21, 25, null]}, "conductivity_over_relaxation_time_by_axis_1e18_per_ohm_m_s": {"a": {"300 K": [8.1, 9.5, 31, null], "600 K": [17, 17, 29, null], "900 K": [26, 27, 32, null]}, "c": {"300 K": [3.1, 3.6, 11, null], "600 K": [5.8, 6.1, 11, null], "900 K": [9.2, 9.4, 12, null]}}, "undoped_seebeck_coefficient_microvolt_per_K": {"300 K": 67, "600 K": 29, "900 K": -1}, "undoped_seebeck_coefficient_with_scattering_by_density_of_states_microvolt_per_K": {"300 K": 88, "600 K": 78, "900 K": 66}, "undoped_seebeck_coefficient_by_axis_microvolt_per_K": {"a": {"300 K": 65, "600 K": 25, "900 K": -8}, "c": {"300 K": 77, "600 K": 55, "900 K": 40}}, "undoped_conductivity_over_relaxation_time_1e18_per_ohm_m_s": {"300 K": 6.3, "600 K": 13, "900 K": 21}, "undoped_conductivity_over_relaxation_time_by_axis_1e18_per_ohm_m_s": {"a": {"300 K": 8.0, "600 K": 17, "900 K": 26}, "c": {"300 K": 3.0, "600 K": 5.8, "900 K": 9.2}}, "undoped_carriers_of_each_sign_per_cm3": {"300 K": 1.3e+19, "600 K": 3.4e+19, "900 K": 6.5e+19}, "fermi_level_below_the_valence_band_top_eV": {"300 K": [0.04, 0.05, 0.16, null], "600 K": [0.05, 0.06, 0.15, null], "900 K": [0.07, 0.08, 0.15, null]}, "conductivity_mass_in_electron_masses": {"300 K": [0.077, 0.079, 0.12, null], "600 K": [0.11, 0.11, 0.13, null], "900 K": [0.14, 0.14, 0.16, null]}, "seebeck_mass_in_electron_masses": {"300 K": [0.41, 0.41, 0.31, null], "600 K": [0.37, 0.36, 0.33, null], "900 K": [0.35, 0.35, 0.34, null]}, "highest_power_factor_over_relaxation_time_1e10_W_per_m_K2_s": {"300 K": 9.2, "600 K": 11, "900 K": 17}, "doping_at_that_power_factor_per_cm3": {"300 K": 3e+19, "600 K": 9e+19, "900 K": 8e+20}, "seebeck_coefficient_at_that_power_factor_microvolt_per_K": {"300 K": 87, "600 K": 72, "900 K": 50}, "overlap_of_these_bands_eV": 0.03}, "ground_state": {"method": "r²SCAN", "program": "dft", "energy_above_hull_meV_per_atom": 0, "magnetic_order": "none"}, "notes_on_the_results": {"notes": ["The bands are r²SCAN's, corrected by a fit to HSE06's own levels at 82 k-points. Near the edges the fit misses a point that is left out of it by about 8 meV, on average.", "The bands have an overlap of 0.03 eV, against an overlap of 0.02 eV in r²SCAN with spin–orbit coupling. A narrow gap or an overlap can change much with the method, and these results with it.", "Within 0.3 eV of their top, the valence bands have maxima at a point near k = (0.09, 0.01, 0.36) (6 valleys). Here k is in the reciprocal axes of the conventional cell. Valleys with a barrier of under 15 meV between them count as one.", "If the real crystal has a gap, even HSE06 may leave it too narrow or closed, since the structure was relaxed without one, which can move the bonds that set it.", "The undoped crystal's own electrons and holes change the coefficient by 10 μV/K or more up to 10¹⁹ per cm³ at 300 K, up to 10²⁰ at 600 K and up to 10²⁰ at 900 K, and the second set's often at heavier doping and lower temperature too. Those values hang on the overlap, and on giving electrons and holes the same relaxation time.", "The undoped values hang on the overlap, and the coefficient above all on the assumption that electrons and holes have the same relaxation time. At 900 K the two sets disagree even in its sign, so the bands alone don't settle it.", "A null Seebeck coefficient at one doping is where the Fermi level would lie over 0.5 eV beyond the overlap, which wasn't calculated.", "The highest power factor is sought among the dopings of 10¹⁷ to 10²¹ per cm³ that give the coefficient the carriers' own sign, and leave the Fermi level within 0.5 eV of the overlap. At 900 K it is still rising at one of those limits. At 300, 600 and 900 K its coefficient is under 100 μV/K in size, so the carriers' own conduction of heat would leave a poor thermoelectric.", "The remaining notes are on the crystal's structure and ground state.", "The ground state's bands, in r²SCAN, touch or overlap only slightly, and that functional can close a real gap."]}, "run_times": {"this_property": ["r²SCAN+SOC single point with band energies, 4 runs (3 atoms, 180 k-points): from 8 s (bands at 4 k-points) to 18 s (bands at 55 k-points) on 4 vCPUs (AMD EPYC), summing to 50 s.", "r²SCAN+SOC single point with band energies, 3 runs (3 atoms, 180 k-points): from 14 s (bands at 165 k-points) to 17 s (bands at 254 k-points) on 16 vCPUs (AMD EPYC), summing to 48 s.", "Gaussian-process model of a hybrid's correction to the bands, 4 runs: 1 s each on 4 vCPUs (Intel Xeon), summing to 4 s.", "HSE06+SOC single point with band energies, 3 runs (3 atoms, 100 k-points, light settings): from 43 s to 67 s (both of those: bands at 20 k-points) on 16 vCPUs (AMD EPYC), summing to 2.8 min.", "BoltzTraP2, band interpolation and Boltzmann transport (3 atoms, 5 bands, 600 irreducible k-points): 37 s on 4 vCPUs (Intel Xeon).", "BoltzTraP2, band interpolation and search for valleys (3 atoms, 5 bands, 600 irreducible k-points): 33 s on 4 vCPUs (Intel Xeon).", "Together these used 66 vCPU-minutes."]}}